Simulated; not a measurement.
{"formula": "BaCa", "space_group": "P4/nmm", "property": "electric field gradients and quadrupole couplings", "method": {"name": "r²SCAN", "program": "dft", "known_error": "In our tests on 74 crystals, 83 quadrupole couplings of various elements lay typically 10% from the measured ones, and within 25% four times in five, though small ones can be far off."}, "notes": ["The gradients are for atoms at rest. Vzz is the tensor's principal value of largest size. A coupling is the size of eQVzz/h, for the isotope's tabulated quadrupole moment Q (Stone, IAEA, INDC(NDS)-0833, 2021)."], "caution": "Some of these results are doubtful; see the notes after them.", "structure": {"origin_choice": 2, "cell": {"a": 4.607, "c": 10.352}, "sites": [["Ba", "2c", 0.25, 0.25, 0.1532], ["Ca", "2c", 0.25, 0.25, 0.5959]], "relaxed_in": "r²SCAN", "starting_structure": "a calculated one from the Alexandria database"}, "values": {"sites": {"Ba": {"Vzz_1e21_V_per_m2": -0.73, "asymmetry": 0.0, "Vzz_axis": "along c", "isotope": "137Ba", "quadrupole_coupling_size_MHz": 4.16, "highest_NQR_line_MHz": 2.08}, "Ca": {"Vzz_1e21_V_per_m2": 0.79, "asymmetry": 0.0, "isotope": "43Ca", "quadrupole_coupling_size_MHz": 0.784, "highest_NQR_line_MHz": 0.168}}}, "ground_state": {"method": "r²SCAN", "program": "dft", "energy_above_hull_meV_per_atom": 21, "magnetic_order": "none", "kind_of_order_is_decided_in_this_method": false}, "notes_on_the_results": {"notes": ["At Ca, a coarser mesh of k-points may change the gradient by up to a quarter, or by 0.04 × 10²¹ V/m² where it is small.", "The remaining notes are on the crystal's structure and ground state.", "No moments are counted, by the atomic spheres and the net moment, but the run that gives the ground state's energy is spin-polarised, which the real crystal may not be. Its spin density's absolute value adds up to 0.47 μB per atom. Other results here may be for a state without spin. A rougher run with a net moment of 1 μB held in the primitive cell lay 7.1 meV per atom lower, so a state with moments probably lies lower."]}, "run_times": {"this_property": ["r²SCAN single point with electric field gradients (4 atoms, 4,536 k-points): 15 s on 16 vCPUs (AMD EPYC).", "r²SCAN single point with electric field gradients (4 atoms, 1,800 k-points): 25 s on 4 vCPUs (AMD EPYC).", "Together these used 5.7 vCPU-minutes."]}}